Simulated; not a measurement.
{"formula": "LaHg", "space_group": "Pm-3m", "property": "relaxed structure and formation energy", "method": {"name": "r²SCAN", "program": "our DFT code", "known_error": "On alloys and other crystals with few anions or none in our tests, it missed measured formation enthalpies by 0.05 eV per atom and volumes by 1.5% on average. Its competing phases and elements may have used one too. Put on one zero, their energies agreed within 0.13 meV per atom in nine of ten, but about one magnetic run in fifty ended in another state."}, "notes": ["A learned potential took the relaxation's first steps, and DFT finished it. No distortion of lower symmetry was looked for, except any that an order of spins or orbitals brings, so the crystal may be unstable against one.", "The values with spin–orbit coupling rest on a further run, with no atom moved and the spins started along c. All the others leave it out. In our tests on six compounds, our DFT code and VASP differed by 0.01 eV per atom on average in the coupling's effect on the formation energy.", "The hull is built from a list of measured and predicted phases of these elements, in the same method. Most of those were relaxed by a learned potential and then loosely by DFT, which in a few left the potential's cell as it was.", "The states at the Fermi level are averaged over about 0.1 eV.", "The formation energy is relative to double hcp La and solid Hg.", "Our list of phases has no other structure of this formula, so none was compared."], "caution": "Some of these results are doubtful; see the notes after them.", "values": {"formation_energy_eV_per_atom": -0.581, "energy_above_hull_meV_per_atom": 0, "cohesive_energy_eV_per_atom": 2.78, "band_gap_eV": 0.0, "states_at_fermi_level_per_eV_per_atom": 1.06, "unenhanced_sommerfeld_coefficient_mJ_per_K2_per_mol_of_atoms": 2.49, "density_g_per_cm3": 9.53, "volume_Å3_per_atom": 29.57, "magnetic_order": "ferromagnetic", "kind_of_order_is_decided_in_this_method": true, "net_moment_μB_per_formula_unit": 0.38, "formation_energy_with_spin_orbit_eV_per_atom": -0.642, "band_gap_with_spin_orbit_eV": 0.0, "states_at_fermi_level_with_spin_orbit_per_eV_per_atom": 1.05, "dimensions_of_bonding": 3, "is_polar": false, "nearest_neighbours_Å": {"La–Hg": 3.37}, "neighbours": {"La": "8 Hg at 3.37 Å and 6 La at 3.90 Å", "Hg": "8 La at 3.37 Å [cube]"}, "shortest_distances_of_other_pairs_Å": {"Hg–Hg": 3.9}, "lowest_mixture_of_other_formulas": [{"formula": "La3Hg4", "space_group": "R-3", "share_of_atoms": 0.7, "formation_energy_eV_per_atom": -0.593, "structure_is_from": "Alexandria"}, {"formula": "La2Hg", "space_group": "Pnma", "share_of_atoms": 0.3, "formation_energy_eV_per_atom": -0.433, "structure_is_from": "Alexandria"}], "energy_above_that_mixture_meV_per_atom": -36}, "measured": ["Measured at an unlisted temperature: a = 3.864 Å (Bruzzone and Merlo, Journal of the Less-Common Metals 44, 259, 1976; COD 1537926). The relaxed volume is 2.5% larger.", "The measured melting point is 1351 K, by thermal analysis (quoted by Guminski and Galus, 1985).", "Measured: volume 28.85 Å³/atom (diffraction).", "Measured: volume 28.25 Å³/atom (diffraction)."], "structure": {"cell": {"a": 3.896}, "sites": [["La", "1a", 0, 0, 0], ["Hg", "1b", 0.5, 0.5, 0.5]], "relaxed_in": "r²SCAN", "before_relaxation": {"source": "a measured one from the Crystallography Open Database", "space_group": "Pm-3m", "cell": {"a": 3.864}, "sites": [["La", "1a", 0, 0, 0], ["Hg", "1b", 0.5, 0.5, 0.5]]}}, "notes_on_the_results": {"notes": ["The relaxed crystal is itself among the listed phases, one from the Materials Project, and the Materials Project or the COD lists a sample in its space group.", "DFT often gives a metal weak moments that the real one lacks, so this one's may not be real."]}, "run_times": {"relaxation_and_ground_state": ["Our DFT code, r²SCAN single point, 8 runs: from 4 s (2 atoms, 1,372 k-points, light settings) to 11 s (4 atoms, 686 k-points, spin-polarised, light settings) on 4 vCPUs, summing to 56 s.", "Our DFT code, r²SCAN single point (8 atoms, 432 k-points, spin-polarised, light settings): 9 s on 16 vCPUs (AMD EPYC).", "Our DFT code, r²SCAN relaxation, 3 runs (2 atoms, 4 steps): from 9 s (3,456 k-points) to 17 s (3,456 k-points, spin-polarised) on 4 vCPUs (AMD EPYC), summing to 37 s.", "Our DFT code, r²SCAN single point with band energies (2 atoms, 3,456 k-points, bands at 140 k-points, spin-polarised): 13 s on 4 vCPUs (AMD EPYC).", "Our DFT code, r²SCAN single point with density of states (2 atoms, 2,916 k-points, spin-polarised): 9 s on 4 vCPUs (AMD EPYC).", "Our DFT code, r²SCAN+SOC single point with density of states (2 atoms, 2,916 k-points): 2.3 min on 4 vCPUs (AMD EPYC).", "Together these used 19 vCPU-minutes."]}}